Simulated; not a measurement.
{"formula": "RaMn2O4", "space_group": "P2_1/m", "property": "band gap", "method": {"name": "HSE06, without phonons or spin–orbit coupling, but for the values that name the coupling", "program": "dft", "known_error": "In our tests on 44 magnetic insulators of 3d metals, HSE06 missed the measured gap, mostly an edge of absorption, by 0.7 eV on average, and was usually too wide."}, "notes": ["Whether the gap is direct is judged in the zone of the magnetic cell, which is twice as large as the crystal's primitive cell and folds its bands.", "Excitations within a partly filled d shell can absorb light far below this gap.", "That is with the moments along c, and is only an estimate, since a magnet's band edges may be other states in the two methods.", "The remaining notes are on the crystal's structure and ground state.", "Nearly all the compounds of Ra from which the hull is built are copies of like elements' compounds, so a missing competing phase is likelier than usual.", "r²SCAN+U can choose the wrong magnetic order, or give one to a crystal that really has none."], "structure": {"cell": {"a": 5.701, "b": 4.722, "c": 7.693, "beta": 100.63}, "sites": [["Ra", "2e", 0.2257, 0.25, 0.4058], ["Mn", "2e", 0.3492, 0.25, 0.8874], ["Mn", "2e", 0.8463, 0.25, 0.8985], ["O", "2e", 0.0462, 0.25, 0.7175], ["O", "2e", 0.1429, 0.25, 0.0605], ["O", "2e", 0.5617, 0.25, 0.7165], ["O", "2e", 0.6375, 0.25, 0.0642]], "relaxed_in": "r²SCAN+U (U = 1.7 eV on Mn)", "starting_structure": "a guess, made by putting other elements into another crystal's structure, with its cell estimated from like compounds, by learned potentials and a fit to DFT's volumes"}, "values": {"band_gap_eV": 3.16, "gap_type": "indirect, but nearly direct", "least_direct_gap_eV": 3.18, "band_gap_with_spin_orbit_eV": 3.16, "sizes_of_the_largest_moments_within_atomic_spheres_μB": {"Mn": 3.34}}, "ground_state": {"method": "r²SCAN+U", "program": "dft", "energy_above_hull_meV_per_atom": 22, "band_gap_eV": 1.79, "band_gap_with_spin_orbit_eV": 1.79, "magnetic_order": "antiferromagnetic"}, "notes_on_the_results": {"notes": ["Spin–orbit coupling doesn't change the gap in r²SCAN+U on this structure, and so is taken not to change HSE06's."]}, "run_times": {"this_property": ["HSE06 single point with band energies (28 atoms, 12 k-points, bands at 3 k-points, spin-polarised): 61 s on 32 vCPUs (Intel Xeon)."]}}